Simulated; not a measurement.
{"formula": "Cu2BeSnS4", "space_group": "I-42m", "property": "Mössbauer parameters", "of": {"nucleus": "119Sn"}, "method": {"name": "r²SCAN", "program": "dft", "known_error": "In our tests its isomer shifts missed 27 measured ones by 0.12 mm/s on average, and its splittings were typically a quarter off, and too large for tin(II)."}, "notes": ["The parameters are for atoms at rest. The splitting has the sign of eQVzz, for the excited nucleus's tabulated quadrupole moment Q of −132 mb (Stone, IAEA, INDC(NDS)-0833, 2021).", "The isomer shift is against CaSnO₃ or SnO₂, from the density at the nucleus by a straight line that is fitted to measured shifts. How well it ranks similar crystals hasn't been tested.", "Spin–orbit coupling is left out, which can move the gradients at and beside Sn. In our tests it moved some heavy elements' by next to nothing, and Bi's in Bi₂Se₃ by over half.", "The remaining notes are on the crystal's structure and ground state.", "The ground state's two gaps alone don't show whether spin–orbit coupling has inverted the bands.", "r²SCAN puts Cu's and Ag's filled d levels too high, so such a compound's gap is typically 0.6 to 1.1 eV too narrow, and can close."], "structure": {"cell": {"a": 5.23, "c": 10.708}, "sites": [["Cu", "4d", 0, 0.5, 0.25], ["Be", "2a", 0, 0, 0], ["Sn", "2b", 0, 0, 0.5], ["S", "8i", 0.2243, 0.2243, 0.1255]], "relaxed_in": "r²SCAN", "starting_structure": "a calculated one, made by putting other elements into a structure from the Materials Project or the Crystallography Open Database and relaxing it with the learned potential PET-OMat"}, "values": {"sites": {"Sn": {"isomer_shift_mm_per_s": 1.63, "quadrupole_splitting_mm_per_s": -0.49, "Vzz_1e21_V_per_m2": 5.89, "asymmetry": 0, "Vzz_axis": "along c"}}}, "ground_state": {"method": "r²SCAN", "program": "dft", "energy_above_hull_meV_per_atom": 26, "magnetic_order": "none"}, "notes_on_the_results": {"notes": ["By Löwdin's projections, Sn's valence shell holds 1.24 s and 1.92 p electrons, of which the p orbital along the axis of Vzz holds 0.62 electrons, and the two across it 0.65 each on average. These counts move charge from anions to cations, so they compare only between sites with like neighbours, and to about 0.03 electron. So small an imbalance says little about the gradient. In a few test crystals an s electron was worth about +3.6 mm/s of shift, and a p electron −0.4."]}, "run_times": {"this_property": ["r²SCAN single point with electric field gradients (8 atoms, 245 k-points): 11 s on 4 vCPUs (Intel Xeon).", "r²SCAN single point (8 atoms, 245 k-points): 11 s on 4 vCPUs (Intel Xeon).", "Together these used 88 vCPU-seconds."]}}